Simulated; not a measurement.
{"formula": "SrMgSbF", "space_group": "P4/nmm", "property": "point defect", "of": {"defect": "Li on Sr's site"}, "method": {"name": "r²SCAN supercell at one k-point, searched from several starting structures in PBEsol, corrected for its size, and set against HSE06's band edges", "program": "VASP 6.6.1, with our DFT code for the band edges and the permittivity, and pydefect 0.10.1 for the correction", "known_error": "Twenty-four acceptors' levels were 0.26 eV from measured ones on average, and mostly too deep; formation energies were 0.5 eV off for Schottky and Frenkel pairs, nearly all in halides, and a like calculation of neutral oxygen vacancies was 0.8 eV off."}, "notes": ["Charges from +1 to −1 were calculated, in a supercell of 48 atoms whose images lie 10.0 Å apart. There, at one mean-value k-point, away from Γ, VASP relaxed seven defect structures with PBEsol, and then, with r²SCAN, the best at each charge that the defect held. A relaxation stops, often at its first step in the second functional, once it is predicted to gain under 4 meV more in the first or 8 meV in the second, and that gain is counted. One that runs out of steps may have up to 50 meV left. The size correction (after Kumagai and Oba) uses a static permittivity of 14.8 to 15.7 by axis.", "Only the nearest neighbours are listed, so longer bonds may be left out.", "The remaining notes are on the crystal's structure and ground state.", "The gap in r²SCAN is typically 20 to 30% too narrow, by our tests.", "With spin–orbit coupling a gap in r²SCAN is usually too narrow, so it needn't be nearer the real one than the gap without."], "caution": "Some of these results are doubtful; see the notes after them.", "values": {"stable_charges": null, "transition_levels": null, "formation_energy_with_fermi_level_at_valence_band_top_eV": null, "formation_energy_with_fermi_level_in_mid_gap_eV": null}, "structure": {"origin_choice": 2, "cell": {"a": 4.467, "c": 9.442}, "sites": [["Sr", "2c", 0.25, 0.25, 0.3725], ["Mg", "2a", 0.75, 0.25, 0], ["Sb", "2c", 0.25, 0.25, 0.8121], ["F", "2b", 0.75, 0.25, 0.5]], "relaxed_in": "r²SCAN", "starting_structure": "a calculated one from the Alexandria database"}, "ground_state": {"method": "r²SCAN", "program": "our DFT code", "energy_above_hull_meV_per_atom": 24, "magnetic_order": "none"}, "notes_on_the_results": {"notes": ["The band edges are HSE06's, by our DFT code, 1.7 eV apart. Aligned by the mean electrostatic potential, HSE06's valence-band top lies 0.20 eV below r²SCAN's, and its conduction-band bottom 0.03 eV below r²SCAN's, whose gap is 1.52 eV with the supercell's settings. These values leave out spin–orbit coupling, which narrows the ground state's gap by 0.17 eV. Unless it is said below, a deep level stays put while those edges move, so its depth changes by that edge's shift.", "The defect's levels aren't settled, since at a charge of +1 a run didn't finish or didn't settle.", "The study goes on without counting those runs of the defect, so none of the numbers below is settled. That leaves no calculated state at a charge of +1, though one there may be stable. It may lie far lower, so any formation energy below may be far too high, and any charge beyond those that were calculated is a guess. As the Fermi level rises through the gap, the defect's charge goes from 0 to −1. (0/−1) is shallow: no deeper state of its hole was found, and a hydrogen-like model with a calculated band mass of 0.55 free-electron masses binds it by roughly 0.033 eV.", "At a charge of −1, it has 4 F at 2.13 to 2.25 Å, where Sr had 4 F at 2.54 Å, and lies 0.9 Å off the site.", "Formation energy, not settled: 1.22 eV with the Fermi level in mid-gap (2.03 eV at the valence-band top and 0.38 eV at the conduction-band bottom), under the conditions of growth that favour the defect most, with chemical potentials, counted from the elements at 0 K, of −1.16 eV for Li and −2.36 eV for Sr, in equilibrium with solid SrF₂ from the Materials Project, solid SrMg₂Sb₂ from the Materials Project, solid LiF from the Materials Project, solid MgF₂ from the Materials Project and solid Sr₂Sb₃ from the Materials Project. These energies put the crystal 24 meV per atom above its competing phases of other formulas, which is within the functional's error, so it is taken as level with them, which narrows the chemical potentials' range or fixes them.", "At a charge of +1 at least one starting structure didn't settle, or rearranged the whole cell, and is left out."]}, "run_times": {"this_property": ["Our DFT code, HSE06 single point with band energies (8 atoms, 75 k-points, bands at 3 k-points): 37 s on 16 vCPUs (AMD EPYC).", "Our DFT code, r²SCAN single point with band energies (8 atoms, 147 k-points, bands at 4 k-points): 7 s on 4 vCPUs (AMD EPYC).", "Our DFT code, r²SCAN DFPT Γ-point phonons, permittivity and Born charges with their ground state (8 atoms, 72 k-points, 200-point k-mesh for the density and further k-points of its own for the field's response): 53 s on 16 vCPUs (AMD EPYC).", "pydefect, finite-size charge corrections, 5 runs: 2 to 3 s each on 4 vCPUs (AMD EPYC), summing to 14 s.", "Its runs, timed or not, include those on the perfect crystal, and any on an element, but not those behind its hull of competing phases."]}}